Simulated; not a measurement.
{"formula": "Zn2In2S5", "space_group": "R3m", "property": "relaxed structure and ground state", "method": {"name": "vdW-DF-cx", "program": "VASP 6.6.1", "in_general": "The crystal is relaxed with density functional theory in VASP, a plane-wave PAW code, using vdW-DF-cx, a nonlocal van der Waals functional, with spin. DFT starts from a learned potential's guess (PET-MAD or PET-OMat) where that lies near the starting structure, and from the starting structure too where the guess goes far. A few collinear magnetic orders are tried wherever a moment survives, and the relaxation keeps the starting symmetry unless such an order lowers it. All this is at 0 K, for perfectly ordered crystals, without zero-point energy, spin–orbit coupling or a Hubbard U. VASP gives the energies, forces and stresses, and our own optimiser moves the atoms and the cell, with the stress corrected for the finite cutoff."}, "structure": {"cell": {"a": 3.862, "c": 45.523}, "sites": [["Zn", "3a", 0, 0, 0], ["Zn", "3a", 0, 0, 0.1691], ["In", "3a", 0, 0, 0.4071], ["In", "3a", 0, 0, 0.585], ["S", "3a", 0, 0, 0.097], ["S", "3a", 0, 0, 0.2229], ["S", "3a", 0, 0, 0.352], ["S", "3a", 0, 0, 0.488], ["S", "3a", 0, 0, 0.9508]], "relaxed_in": "vdW-DF-cx", "starting_structure": "a calculated one from the Materials Project", "before_relaxation": {"space_group": "R3m", "cell": {"a": 3.922, "c": 46.897}, "sites": [["Zn", "3a", 0, 0, 0], ["Zn", "3a", 0, 0, 0.1711], ["In", "3a", 0, 0, 0.4051], ["In", "3a", 0, 0, 0.5868], ["S", "3a", 0, 0, 0.094], ["S", "3a", 0, 0, 0.2259], ["S", "3a", 0, 0, 0.3517], ["S", "3a", 0, 0, 0.4911], ["S", "3a", 0, 0, 0.9521]]}}, "values": {"volume_Å3_per_atom": 21.77, "density_g_per_cm3": 4.41, "formation_energy_eV_per_atom": -0.631, "band_gap_eV": 0.13, "least_direct_gap_eV": 0.13, "magnetic_order": "none"}, "notes_on_the_results": {"notes": ["Relaxed Zn₂In₂S₅: space group R3m, 9 atoms in the primitive cell, 21.77 Å³ per atom, 4.41 g/cm³", "Neighbours: Zn1 and Zn2 have 4 S at 2.24 to 2.45 Å [ZnS₄ tetrahedron, angles 106 to 112°]. In1 has 4 S (3 at 2.47 and 1 at 2.51 Å) [InS₄ tetrahedron, angles 103 to 115°]. In2 has 6 S (3 at 2.58 and 3 at 2.68 Å) [InS₆ octahedron, angles 85 to 97°]. S1 has 3 In at 2.47 Å. S2 and S5 have 1 Zn at 2.24 to 2.45 Å and 3 In at 2.58 to 2.68 Å. S3 has 3 Zn at 2.39 Å and 1 In at 2.51 Å. S4 has 3 Zn at 2.32 Å. The shortest Zn–Zn distance is 3.86 Å and In–In 3.86 Å.", "The strongest bonds, judged by their lengths, form layers, and the shortest contact between those is Zn–S at 3.28 Å.", "Formation energy: −0.631 eV per atom, from hcp Zn (space group P6_3/mmc), tetragonal In (space group I4/mmm) and orthorhombic S₈ (space group Fddd).", "Magnetism: no moments survive from a start with parallel spins.", "Band gap (vdW-DF-cx): 0.13 eV, direct, at Γ. The valence bands are as high at the zone-boundary point k = (0, 0, 1.5), to within 0.01 eV. Here k is in the reciprocal axes of the conventional cell."]}, "run_times": {"this_calculation": ["VASP, vdW-DF-cx single point, 2 runs (9 atoms): 62 s (128 k-points) and 3.4 min (25 k-points, spin-polarised, light settings) on 16 vCPUs (AMD EPYC).", "The learned potential PET-OMat, finite-difference Hessian to precondition DFT's relaxation, 2 runs (9 atoms): 9 to 11 s each on 4 vCPUs (AMD EPYC).", "VASP, vdW-DF-cx relaxation, 2 runs (9 atoms, 121 k-points): 3.5 min (3 steps) and 4.2 min (5 steps) on 16 vCPUs (AMD EPYC).", "VASP, vdW-DF-cx single point with band energies (9 atoms, 121 k-points, bands at 101 k-points): 3.5 min on 16 vCPUs (AMD EPYC).", "Together these used 4.2 vCPU-hours."]}}